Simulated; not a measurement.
{"formula": "Cs3MoF6", "space_group": "Fm-3m", "property": "effective masses", "method": {"name": "r²SCAN+U without spin–orbit coupling or phonons, as the bare bands' conductivity masses, averaged over each edge's carriers at 300 K", "program": "The DFT code and BoltzTraP2 26.3.1"}, "notes": ["The distance to the next band is the least at one k-point, among the states within 0.1 eV of the edge.", "A density-of-states mass is that of one band with both spins which would hold as many carriers.", "The moments are held in their order, which a real crystal may have lost at 300 K. Another order, even of nearly the same energy, can halve or double a heavy mass.", "These masses can depend strongly on the U, and with the same U two codes differed by a quarter in one of our tests. Real carriers in such a crystal may hop as small polarons, which are left out.", "The remaining notes are on the crystal's structure and ground state.", "The gap in r²SCAN+U may be too narrow, but a U on Mo or W can also open a gap in a crystal that is really a metal.", "r²SCAN+U can choose the wrong magnetic order, or give one to a crystal that really has none."], "caution": "Some of these results are doubtful; see the notes after them.", "values": {"electron_mass_mₑ": 0.47, "electron_density_of_states_mass_mₑ": 0.29, "effective_density_of_conduction_states_at_300_K_per_cm3": 4e+18, "conduction_bottom_at": "Γ", "distance_to_the_next_conduction_band_of_its_spin_eV": 0.93, "distance_to_the_conduction_bottom_of_the_other_spin_eV": 0.13, "hole_mass_mₑ": 37, "hole_density_of_states_mass_mₑ": 33, "effective_density_of_valence_states_at_300_K_per_cm3": 4.7e+21, "valence_top_at": "X", "distance_to_the_next_valence_band_of_its_spin_eV": 0.0, "distance_to_the_valence_top_of_the_other_spin_eV": "over 3"}, "structure": {"cell": {"a": 9.687}, "sites": [["Cs", "4a", 0, 0, 0], ["Cs", "8c", 0.25, 0.25, 0.25], ["Mo", "4b", 0.5, 0.5, 0.5], ["F", "24e", 0.2871, 0, 0]], "relaxed_in": "r²SCAN+U (U = 2.7 eV on Mo)", "starting_structure": "a calculated one from the Open Quantum Materials Database"}, "ground_state": {"method": "r²SCAN+U", "program": "dft", "energy_above_hull_meV_per_atom": 0, "magnetic_order": "ferromagnetic", "kind_of_order_is_decided_in_this_method": false}, "notes_on_the_results": {"notes": ["Holes, whose edge lies at X: 37.1 mₑ in all directions. Their density-of-states mass, that of one band with both spins which would hold as many carriers as all their valleys do, is 32.6 mₑ. Two bands of one spin meet at the edge, to within 5 meV. The other spin's edge lies about 3.29 eV lower.", "The remaining notes are on the crystal's structure and ground state.", "The magnetic order is undecided, since the lowest states are too close to rank with confidence.", "The gap depends on the order: in r²SCAN+U and on the same k-points, another state, with opposed spins and no net moment, has a gap that is 0.07 eV wider."], "on_the_method": {"known_error": "We have no test on magnets or on bands as narrow as its holes', whose masses depend strongly on the functional and the U, and whose real carriers often hop as small polarons."}}, "run_times": {"this_property": ["r²SCAN+U single point with band energies, 4 runs (10 atoms, 6×6×6 k-mesh, spin-polarised): from 12 s (bands at 7 k-points) to 18 s (bands at 31 k-points) on 4 vCPUs (AMD EPYC), summing to 57 s.", "r²SCAN+U single point with band energies, 3 runs (10 atoms, 6×6×6 k-mesh, spin-polarised): from 9 s (bands at 79 k-points) to 18 s (bands at 320 k-points) on 16 vCPUs (AMD EPYC), summing to 44 s.", "BoltzTraP2, band interpolation and Boltzmann transport (10 atoms, 5 bands, 93 irreducible k-points): 7 s on 4 vCPUs (Intel Xeon).", "Together these used 16 vCPU-minutes."]}}